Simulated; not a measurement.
{"formula": "Mn3VS6", "space_group": "R3", "property": "band gap", "method": {"name": "HSE06, without phonons or spin–orbit coupling", "program": "dft", "known_error": "In our tests HSE06 and r²SCAN disagreed on which magnets are half-metals, as on Co₂MnSi and Co₂FeSi, and we have no test of one spin's gap against measurement."}, "notes": ["HSE06 exaggerates a metal's splitting of the spins, and can make a half-metal of one that really has no such gap, or no moments.", "The calculation keeps the crystal's symmetry, so it could miss a gap that needs orbitals or charges to order, or atoms to pair.", "The remaining notes are on the crystal's structure and ground state.", "Without a U, r²SCAN can turn an insulating sulfide or selenide with moments into a metal, as r²SCAN did GaV₄S₈ in our tests, though most such metals had no gap in HSE06 either.", "r²SCAN can give a metal moments that are too large, or that the real one lacks, and can choose the wrong order."], "caution": "Some of these results are doubtful; see the notes after them.", "values": {"band_gap_eV": 0.0, "gap_of_one_spin_eV": 2.52}, "structure": {"cell": {"a": 6.116, "c": 16.507}, "sites": [["Mn", "3a", 0, 0, 0], ["Mn", "3a", 0, 0, 0.1922], ["Mn", "3a", 0, 0, 0.5003], ["V", "3a", 0, 0, 0.6945], ["S", "9b", -0.0019, 0.3107, 0.0941], ["S", "9b", 0.0249, 0.6648, 0.2621]], "relaxed_in": "r²SCAN", "starting_structure": "a calculated one from the Alexandria database"}, "ground_state": {"method": "r²SCAN", "program": "dft", "energy_above_hull_meV_per_atom": 43, "band_gap_eV": 0.0, "magnetic_order": "ferromagnetic"}, "notes_on_the_results": {"notes": ["It is a half-metal in HSE06: the minority spin has a gap of 2.52 eV, with the Fermi level about 0.9 eV above the gap's lower edge.", "HSE06's state is the lower of two that were found with the d or f orbitals filled differently, by 4 meV per atom.", "In r²SCAN it is a half-metal too.", "The remaining notes are on the crystal's structure and ground state.", "The Mn and V ions lie on a symmetry axis and, by a rough count from the net moment, may have their d level partly filled, and no run started from a Jahn–Teller distortion that alternates from ion to ion. So r²SCAN could have missed a gap that needs such a distortion, or an order of the orbitals or charges."]}, "run_times": {"this_property": ["HSE06 single point with band energies, 2 runs (10 atoms, 98 k-points, bands at 13 k-points, spin-polarised): 92 to 95 s each on 16 vCPUs (AMD EPYC).", "PBEsol+U single point, 4 runs (10 atoms, 16 k-points, spin-polarised): 5 to 22 s each on 4 vCPUs (AMD EPYC), summing to 54 s.", "PBEsol+U search for the lowest filling of the orbitals (10 atoms, 16 k-points, spin-polarised, light settings): 2.0 min on 4 vCPUs (AMD EPYC).", "Together these used 61 vCPU-minutes."]}}